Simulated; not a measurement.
{"material": "amorphous Ti₇₃Ta₁₄Zn₁₃ oxide", "nominal_atomic_percent": {"O": 65.99, "Ta": 4.76, "Ti": 24.83, "Zn": 4.42}, "how_its_cells_were_made": "The learned potential PET-MAD-S 1.6 cooled 6 melts of about 99 atoms (starting temperature 2900 to 3400 K) at 63 to 76 K/ps, with its pressure corrected to DFT's, to 45% of their starting temperature, and then to 300 K in a few ps. VASP, in r²SCAN+rVV10 without spin, then relaxed each glass's atoms and volume at 0 K. Springs kept the hot anions from pairing. So fast a quench leaves more disorder than a real glass has, and the composition may really crystallise or unmix.", "cell": "Number 2 of 6. One cell's values scatter about the glass's.", "atoms_in_the_cell": {"O": 67, "Ta": 6, "Ti": 24, "Zn": 4}, "structure": {"method": "A learned potential's quench, last relaxed in r²SCAN+rVV10 by our DFT code.", "cubic_cell_side_angstrom": 10.711, "positions_angstrom": {"O": [[2.0, 7.62, 8.48], [7.51, 8.88, 10.34], [3.07, 8.97, 5.75], [8.7, 6.84, 1.08], [1.38, 0.69, 9.39], [1.31, 4.61, 0.11], [10.47, 2.44, 9.84], [0.34, 1.96, 1.73], [10.64, 3.1, 7.1], [10.08, 10.12, 5.06], [6.79, 4.6, 1.92], [10.32, 6.76, 6.9], [1.5, 1.27, 6.68], [8.44, 1.71, 2.72], [1.84, 10.35, 4.03], [9.15, 4.43, 8.78], [7.3, 2.57, 7.95], [10.6, 8.46, 2.13], [7.16, 6.72, 3.54], [3.36, 10.07, 8.08], [5.1, 4.67, 4.61], [3.69, 6.36, 6.72], [4.74, 7.62, 4.23], [10.7, 8.53, 10.33], [5.16, 2.84, 0.37], [9.66, 6.47, 3.71], [4.02, 5.43, 1.5], [1.49, 10.55, 1.24], [0.55, 4.76, 5.55], [2.71, 2.2, 4.3], [3.02, 3.79, 6.01], [5.53, 8.35, 1.95], [3.41, 2.71, 8.52], [1.65, 4.88, 8.01], [2.56, 5.9, 3.9], [6.76, 4.19, 9.86], [9.41, 4.17, 1.2], [8.64, 4.1, 3.67], [10.7, 6.1, 9.3], [4.41, 8.32, 10.18], [7.11, 6.45, 8.53], [0.68, 4.51, 2.9], [5.86, 6.5, 0.15], [0.84, 7.81, 4.72], [6.1, 0.44, 1.53], [5.26, 2.44, 3.14], [5.48, 9.9, 4.2], [8.06, 9.33, 2.42], [3.79, 0.53, 0.01], [8.91, 8.54, 8.11], [8.15, 8.44, 5.28], [5.5, 4.44, 7.44], [2.85, 2.43, 1.8], [3.64, 0.25, 2.74], [3.7, 5.45, 9.44], [2.22, 7.16, 0.43], [7.81, 1.64, 10.71], [9.49, 10.58, 0.6], [5.24, 1.92, 5.9], [9.51, 0.59, 7.72], [5.36, 8.34, 7.83], [5.48, 0.99, 8.77], [0.26, 2.17, 4.19], [0.41, 9.3, 7.2], [8.38, 5.01, 6.44], [7.3, 10.59, 6.57], [2.96, 8.44, 2.32]], "Ta": [[1.31, 2.84, 5.63], [4.14, 7.36, 1.08], [8.97, 9.72, 6.64], [6.22, 7.83, 9.46], [7.35, 4.65, 7.96], [3.62, 4.43, 7.79]], "Ti": [[3.53, 8.36, 7.51], [4.43, 2.95, 4.67], [3.33, 0.86, 9.08], [6.47, 8.53, 3.46], [7.89, 0.48, 1.56], [9.08, 8.54, 0.68], [6.49, 2.29, 9.83], [8.29, 5.75, 2.53], [4.04, 6.11, 4.93], [10.49, 5.07, 7.48], [10.25, 4.24, 10.36], [10.01, 3.21, 2.85], [1.92, 6.01, 9.63], [4.5, 1.34, 1.55], [1.88, 1.21, 2.84], [10.69, 7.93, 8.39], [1.13, 9.4, 5.44], [5.61, 4.67, 0.63], [6.31, 1.25, 7.17], [0.25, 0.89, 0.25], [1.32, 8.71, 1.17], [0.74, 5.95, 4.2], [3.73, 9.4, 3.93], [0.21, 1.54, 8.08]], "Zn": [[2.34, 4.32, 1.77], [7.05, 3.04, 3.15], [8.45, 6.55, 5.37], [9.54, 8.68, 3.76]]}}, "density": {"method": "The volume that VASP's r²SCAN+rVV10 gave after the learned potential's quench.", "known_error": "It was 4% from the measured density (root mean square) in 45 oxide glasses and dense films.", "g_per_cm3": 4.82}, "thermal_conductivity": {"method": "Calculated by the harmonic theory of Allen and Feldman, in r²SCAN+rVV10 without spin, by our plane-wave PAW DFT code. That relaxed the cell's atoms again at its volume, to 0.003 eV/Å, and found its force constants by perturbation theory, at 500 eV and Γ. They were interpolated to 4×4×4 wavevectors, with the long-ranged forces of the Born charges. A mode's diffusivity sums its couplings to the others by the heat flux, and we gave that sum's delta function a Gaussian's standard deviation of 1.2 meV, which is four spacings of the lower half of the modes. The modes have Bose–Einstein statistics, and the structure is frozen at every temperature. Anharmonicity, the long free paths of sound waves, any electrons' heat and a film's interfaces are left out.", "known_error": "It usually reads low, and it failed its check on films. For about 55 bulk oxide glasses at room temperature, it gave a median 0.8 of the measured value, and 0.65 to 1.1 for eight in ten. About a quarter of those were measured as diffusivities, which we multiplied by our own heat capacities. For 19 oxide and nitride films the median was 0.8 too, but that range was 0.5 to 1.6, and it predicted the changes between one laboratory's films no better than assuming none. In–Zn and In–Ga–Zn oxides read 0.45 to 0.75, and no oxide of Hf or Zr could be checked. Other temperatures are nearly unchecked, and the cold values can be much lower still, as Si₃N₄'s was at 100 K.", "at_300_k_w_per_m_k": 0.94, "along_x_y_and_z_at_300_k_w_per_m_k": [0.949, 0.92, 0.95], "by_temperature_w_per_m_k": {"100 K": 0.432, "150 K": 0.625, "200 K": 0.765, "250 K": 0.866, "300 K": 0.94, "400 K": 1.03, "500 K": 1.09, "600 K": 1.12}}, "dielectric_response": {"method": "Perturbation theory in r²SCAN+rVV10 by our DFT code, on a shifted 2×2×2 mesh, with the ions' part from the harmonic modes at Γ. One soft mode can dominate that part in a cell.", "known_error": "These weren't themselves checked against measurements. In 356 oxide cells both constants were a median 2% above those of a method in VASP, whose static constant erred by about 25% against measured oxides. That one was 1.6 to 1.8 times too high for five of nine films with much La or Zr, and only 0.4 to 0.6 of the four highest measured constants, those of Nb₂O₅, SrTa₂O₆, LaLuO₃ and a bismuth borate.", "electronic_dielectric_constant": 4.99, "static_dielectric_constant": 28.5, "mean_born_charges_e": {"O": -2.56, "Ta": 6.3, "Ti": 5.17, "Zn": 2.34}}, "run_times": ["r²SCAN+rVV10 relaxation, perturbation theory with a field and Allen–Feldman sums in our DFT code (101 atoms): 525 s on 16 vCPUs (AMD EPYC)."]}